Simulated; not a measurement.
{"formula": "Si", "space_group": "Fd-3m", "property": "a dopant's or impurity's charge states, levels and formation energy", "of": {"defect": "interstitial Au"}, "series": ["Guests between the atoms in Si (Fd-3m)", "Au between the atoms in different crystals"], "results": {"r²SCAN": {"method": {"name": "r²SCAN supercell at one k-point, searched from several starting structures in PBEsol, with more supplied afterwards, corrected for its size, and set against HSE06's band edges, with the energies of the states that are stable or nearly so from a larger supercell of 128 atoms at four k-points", "program": "VASP 6.6.1 for the supercells and the alignment of the band edges, and our DFT code for the host's permittivities, gap in HSE06 and competing phases, with our own scripts for the search, the relaxations and the size correction", "known_error": "As it's run here, against 10 measured levels of interstitials (all in Si or Ge), this method was 0.08 eV off on average, or 7% of the gap (18% at worst), where guessing mid-gap is 27% off. Any that it didn't find in the gap (2) count as at its edge. That passed our mark. As it's run here, against 33 measured levels of 4d and 5d metals on a site (21 in Si or Ge), this method was 0.18 eV off on average, or 14% of the gap (35% at worst), and mostly too high, where guessing mid-gap is 26% off. Any that it didn't find in the gap (5) count as at its edge. That passed our mark. The tests of the method as it's run here weren't blind: the calculation, and our rules for which values count, were refined after results on those cases had been seen, though nothing was fitted to them. Formation energies were checked only for 8 interstitial 3d metals in Si, and were 0.43 eV (16%) from measured ones on average, and mostly too low.", "formation_energies": "They are VASP's, all raised by 0.01 eV, which is our DFT code's difference from it on single points at a charge of +1, each with its own elements. That is because VASP's PAW files here are lighter."}, "values": {"host_band_gap_in_HSE06_eV": 1.14, "stable_charges": [1, -1], "further_charges_may_be_stable": true, "transition_levels": [{"charges": "+1/-1", "above_valence_band_eV": 1.02, "below_conduction_band_eV": 0.12}], "formation_energy_with_fermi_level_at_valence_band_top_eV": {"+2": 2.69, "+1": 2.1, "0": 3.21, "-1": 4.14}, "formation_energy_with_fermi_level_in_mid_gap_eV": 2.67, "growth_for_these_energies": {"favours_the_defect": "most", "chemical_potentials_from_elements_at_0_K_eV": {"Au": -0.02}, "in_equilibrium_with": ["solid Au₄Si from OQMD"]}}, "bader_charges": {"method": "Bader's partition of r²SCAN's density in our DFT code, on VASP's structures and spins, in units of e. They are usually much smaller than formal charges.", "doubt": "For this defect, or for many in silicon, our DFT code warned of the partition, or left some electrons in basins without a nucleus. So all these charges may be far off.", "by_the_cell's_charge": {"+1": {"guest": -0.99, "nearest_neighbours": [{"element": "Si", "count": 6, "mean_charge": -0.12, "in_the_perfect_crystal": 0.0}]}, "−1": {"guest": -1.39, "nearest_neighbours": [{"element": "Si", "count": 5, "mean_charge": 0.28, "in_the_perfect_crystal": 0.0}]}}}, "second_code": {"method": "Our DFT code repeated the stable states in r²SCAN as single points on VASP's structures and spins, with its own PAW files and its own energies of the elements. It then searched each for a lower electronic state, with the spin free and the atoms held. The structures, the band edges, any change in a larger supercell and any hydrogen-like estimate are taken from the first calculation, so those aren't checked.", "levels_above_valence_band": {"(+1/−1)": {"VASP_eV": 1.02, "dft_eV": 1.01, "difference_as_percent_of_the_gap": -0.9}}, "formation_energy_from_the_elements_in_mid_gap": {"VASP_eV": 2.64, "dft_eV": 2.65, "difference_as_percent": 0.3}, "search_by_charge": {"+1": "It found no state more than 0.05 eV lower.", "−1": "It found no state more than 0.05 eV lower."}}}, "HSE06": {"method": {"name": "HSE06 supercell at one k-point, with the atoms relaxed from where r²SCAN left them after a search in PBEsol, and from the structures that were supplied afterwards, and corrected for its size, with r²SCAN's changes of energy in a larger supercell of 128 atoms at four k-points", "program": "Our DFT code, after the semilocal runs in VASP 6.6.1, with our own scripts for the search, the relaxations and the size correction", "known_error": "As it's run here, against 9 measured levels of interstitials (all in Si or Ge), this method was 0.13 eV off on average, or 12% of the gap (28% at worst), where guessing mid-gap is 26% off. Any that it didn't find in the gap (2) count as at its edge. That missed our pass mark, since it lacked over a fifth of the levels. It gave no value for 1 more. As it's run here, against 33 measured levels of 4d and 5d metals on a site (21 in Si or Ge), this method was 0.12 eV off on average, or 10% of the gap (32% at worst), and mostly too high, where guessing mid-gap is 26% off. Any that it didn't find in the gap (6) count as at its edge. That passed our mark. The tests of the method as it's run here weren't blind: the calculation, and our rules for which values count, were refined after results on those cases had been seen, though nothing was fitted to them."}, "values": {"host_band_gap_eV": 1.14, "stable_charges": [1, -1], "further_charges_may_be_stable": true, "transition_levels": [{"charges": "+1/-1", "above_valence_band_eV": 1.02, "below_conduction_band_eV": 0.12}]}}, "DD-RSH-CAM": {"method": {"name": "DD-RSH-CAM supercell at one k-point, with the atoms relaxed from where r²SCAN left them after a search in PBEsol, and from the structures that were supplied afterwards, and corrected for its size, with r²SCAN's changes of energy in a larger supercell of 128 atoms at four k-points", "program": "Our DFT code, after the semilocal runs in VASP 6.6.1, with our own scripts for the search, the relaxations and the size correction", "known_error": "As it's run here, against 9 measured levels of interstitials (all in Si or Ge), this method was 0.23 eV off on average, or 20% of the gap (54% at worst), and mostly too high, where guessing mid-gap is 26% off. Any that it didn't find in the gap (2) count as at its edge. That missed our pass mark, since it lacked over a fifth of the levels. It gave no value for 1 more. As it's run here, against 31 measured levels of 4d and 5d metals on a site (21 in Si or Ge), this method was 0.17 eV off on average, or 13% of the gap (32% at worst), and mostly too high, where guessing mid-gap is 25% off. Any that it didn't find in the gap (6) count as at its edge. That passed our mark. It gave no value for 2 more. The tests of the method as it's run here weren't blind: the calculation, and our rules for which values count, were refined after results on those cases had been seen, though nothing was fitted to them."}, "values": {"host_band_gap_eV": 1.09, "stable_charges": [1, 0, -1], "transition_levels": [{"charges": "+1/0", "above_valence_band_eV": 0.95, "below_conduction_band_eV": 0.14, "doubt": "One of its states may have a widely spread carrier, so it is less sure"}, {"charges": "0/-1", "above_valence_band_eV": 1.04, "below_conduction_band_eV": 0.05, "doubt": "One of its states may have a widely spread carrier, so it is less sure"}]}}}, "agreement": "The functionals r²SCAN, HSE06 and DD-RSH-CAM agree that this defect can turn positive (a donor level) or negative (an acceptor level), but not on its charges: in r²SCAN and HSE06 it is stable at a charge of +1 and −1; in DD-RSH-CAM at +1, 0 and −1. A level counts here however deep it is, and needn't dope the crystal. Further charges may be stable in r²SCAN and HSE06. The one level that can be compared is (+1/−1): r²SCAN and HSE06 put it 89% and 89% of the way up their gaps, and differ by under 1% of the gap. These results aren't independent: they share the structures that were supplied, the hybrids otherwise start from r²SCAN's structures and spins, or from each other's, and try no other charge, and r²SCAN takes HSE06's band edges.", "formation_energy_from_the_elements_in_mid_gap": {"about": "The guest comes from its element at 0 K, and any atom that it replaces returns to its own, so no compound limits their chemical potentials. The Fermi level is in the middle of HSE06's gap, and each method has its own lowest charge there. The elements have r²SCAN's structures and magnetic orders in each method, but for weak moments and moves worth under 0.05 eV, and any change that r²SCAN found in a larger supercell is added in each. Unless it's noted otherwise, the r²SCAN and rev-vdW-DF2 values are VASP's, shifted by our DFT code's difference from it on single points in r²SCAN. The HSE06 value comes from the same code and supercells as its levels, with no dispersion forces. The rev-vdW-DF2 value comes from single points in VASP on r²SCAN's structures and spins, at each charge within 0.5 eV of the lowest in r²SCAN. HSE06's and rev-vdW-DF2's formation energies haven't been checked against measurements.", "r²SCAN": {"program": "VASP, shifted towards our DFT code", "charge": 1, "energy_eV": 2.65}, "HSE06": {"program": "our DFT code", "charge": 1, "energy_eV": 2.69, "by_charge_with_fermi_level_at_valence_band_top_eV": {"+1": 2.12, "−1": 4.16}}, "rev-vdW-DF2": {"program": "VASP, shifted towards our DFT code", "charge": 1, "energy_eV": 2.7}, "agreement": {"on_the_sign": "they agree", "spread_eV": 0.05, "spread_as_percent_of_the_mean_size": 2}}, "explaining_quantities": {"about": "These are for the first supercell, and the charges that came out stable, except those whose energy is only an estimate. Each functional relaxes from the last one's structure, and stops once it's predicted to gain under 8 meV more (16 in r²SCAN, after its first step), so distances may be a few hundredths of an Å off its own minimum, or still the last one's. One k-point can split bonds that should be equal, by as much as 6% for a soft centre in a narrow gap, and so a splitting of that size doesn't show a real distortion. A guest's move off its site may be false too. Orbitals are Kohn–Sham ones at the supercell's one k-point, which misses the band edges, and count from that functional's own valence-band top with no correction for the cell's charge, so they aren't transition levels. The nearest atoms needn't all be bonded.", "host_band_edges_on_r²SCAN's_structure_with_the_mean_potentials_aligned": {"r²SCAN": {"valence_band_top_eV": 0.0, "conduction_band_bottom_eV": 0.79}, "HSE06": {"valence_band_top_eV": -0.26, "conduction_band_bottom_eV": 0.88}}, "host_static_permittivity_in_r²SCAN_principal_values": [11.7, 11.7, 11.7], "r²SCAN": {"moments_and_shares": "within VASP's atomic spheres", "by_charge": {"+1": {"nearest_atoms_Å": {"Si": [2.41, 2.44, 2.45, 2.45, 2.45, 2.48]}, "largest_move_of_a_host_atom_Å": 0.22, "the_cell's_moment_μB": 0, "highest_filled_orbital": {"eV": -0.2, "percent_on_the_guest": 3}, "lowest_empty_orbital": {"eV": 1.0, "percent_on_the_guest": 15}}, "-1": {"nearest_atoms_Å": {"Si": [2.26, 2.32, 2.54, 2.55, 2.55]}, "largest_move_of_a_host_atom_Å": 1.92, "the_cell's_moment_μB": 0, "highest_filled_orbital": {"eV": 0.29, "percent_on_the_guest": 20}, "lowest_empty_orbital": {"eV": 1.25, "percent_on_the_guest": 4}}}}, "HSE06": {"moments_and_shares": "Hirshfeld's and Voronoi's, in our DFT code", "by_charge": {"+1": {"nearest_atoms_Å": {"Si": [2.42, 2.44, 2.45, 2.45, 2.46, 2.48]}, "largest_move_of_a_host_atom_Å": 0.23, "the_cell's_moment_μB": 0, "highest_filled_orbital": {"eV": -0.26, "percent_on_the_guest": 1}, "lowest_empty_orbital": {"eV": 1.39, "percent_on_the_guest": 6}}, "-1": {"nearest_atoms_Å": {"Si": [2.27, 2.31, 2.54, 2.55, 2.56]}, "largest_move_of_a_host_atom_Å": 1.91, "the_cell's_moment_μB": 0, "highest_filled_orbital": {"eV": 0.27, "percent_on_the_guest": 8}, "lowest_empty_orbital": {"eV": 1.62, "percent_on_the_guest": 1}}}}, "DD-RSH-CAM": {"moments_and_shares": "Hirshfeld's and Voronoi's, in our DFT code", "by_charge": {"+1": {"nearest_atoms_Å": {"Si": [2.42, 2.44, 2.46, 2.46, 2.46, 2.48]}, "largest_move_of_a_host_atom_Å": 0.23, "the_cell's_moment_μB": 0, "highest_filled_orbital": {"eV": -0.25, "percent_on_the_guest": 1}, "lowest_empty_orbital": {"eV": 1.34, "percent_on_the_guest": 5}}, "0": {"nearest_atoms_Å": {"Si": [2.43, 2.44, 2.44, 2.54, 2.55, 2.55, 2.84]}, "largest_move_of_a_host_atom_Å": 0.21, "the_cell's_moment_μB": 1, "moment_on_the_guest_μB": 0.1, "highest_filled_orbital": {"eV": 0.89, "percent_on_the_guest": 10}, "lowest_empty_orbital": {"eV": 1.34, "percent_on_the_guest": 8}}, "-1": {"nearest_atoms_Å": {"Si": [2.27, 2.33, 2.55, 2.57, 2.57]}, "largest_move_of_a_host_atom_Å": 1.91, "the_cell's_moment_μB": 0, "highest_filled_orbital": {"eV": 0.27, "percent_on_the_guest": 9}, "lowest_empty_orbital": {"eV": 1.56, "percent_on_the_guest": 1}}}}}, "structure": {"host": {"relaxed_in": "r²SCAN", "relaxed_by": "our DFT code", "origin_choice": 2, "cell": {"a": 5.444}, "sites": [["Si", "8a", 0.125, 0.125, 0.125]], "starting_structure": "a measured one from the Crystallography Open Database"}, "defect_in_r²SCAN": {"supercell_vectors_Å": [[8.167, -8.167, 0.0], [8.167, 0.0, 8.167], [0.0, -8.167, 8.167]], "the_16_nearest_atoms_from_the_guest_by_charge_Å": {"+1": [["Si", 0.83, -0.75, -2.13], ["Si", -0.68, 0.66, 2.24], ["Si", 0.84, 2.16, 0.79], ["Si", -0.72, -2.26, -0.63], ["Si", -2.16, -0.84, 0.8], ["Si", 2.27, 0.73, -0.66], ["Si", -1.92, 1.94, -1.92], ["Si", -3.38, 0.6, -0.6], ["Si", -0.59, 0.62, -3.38], ["Si", -0.59, 3.39, -0.6], ["Si", 2.06, -2.04, 2.06], ["Si", 0.73, -3.48, 0.74], ["Si", 0.73, -0.72, 3.5], ["Si", 3.5, -0.7, 0.73], ["Si", -2.05, 2.06, 3.47], ["Si", -2.05, -3.47, -2.07]], "-1": [["Si", 1.29, 1.3, -1.33], ["Si", -1.34, -1.34, 1.34], ["Si", -1.6, -1.6, -1.15], ["Si", 1.14, -1.63, 1.59], ["Si", -1.63, 1.14, 1.59], ["Si", 2.53, 2.53, 0.19], ["Si", 2.54, -0.2, -2.55], ["Si", -0.2, 2.55, -2.56], ["Si", 2.47, -0.24, 2.94], ["Si", -0.25, 2.47, 2.94], ["Si", -0.24, -2.96, -2.48], ["Si", -2.96, -0.24, -2.48], ["Si", 2.49, -2.96, 0.22], ["Si", -2.96, 2.49, 0.22], ["Si", -2.96, -2.96, 0.21], ["Si", -0.22, -2.98, 2.97]]}}}, "notes": {"on all the methods": ["Charges from +3 to −1 were calculated, in a supercell of 54 atoms whose images lie 11.5 Å apart. There, at one mean-value k-point, away from Γ, VASP relaxed 62 defect structures with PBEsol, and then, with r²SCAN, the best at each charge that the defect held. A relaxation stops, often at its first step in the second functional, once it is predicted to gain under 4 meV more in the first or 8 meV in the second (16 after its first step), and that gain is counted. One that runs out of steps may have up to 50 meV left. The size correction (after Kumagai and Oba) uses a static permittivity of 11.7. Of the structures in PBEsol, 40 began from random places, at charges of +2, +1, 0 and −1, and six of these came to no usable end. Where PBEsol left other forms near the best there, the lowest few were relaxed in r²SCAN too. Last, three in PBEsol began from the best structure of a nearby charge. That stage, with its finds carried to nearby charges, lowered the first supercell's own state by 0.28 eV at +1 and 0.05 eV at 0. Since the first supercell's size can decide between close structures, two more of them, at a charge of +1, were relaxed in r²SCAN in a larger one too. No clearly lower state came of that. After all that, one more structure was supplied, since other runs of ours suggested a lower state or a further stable charge. At −1 there was one from a separate search of ours for the same defect, in r²SCAN and HSE06, whose moves of the atoms were copied from a wider supercell. That one was relaxed in r²SCAN in the first supercell and, if it was sound there, in the larger one, which decides. That lowered r²SCAN's own state by 0.30 eV at −1. No such find was supplied at other charges, whose changes in the larger supercell stay as they were.", "But for what was supplied, only its likeliest places and some random ones were calculated, so a lower one may have been missed.", "A guest that takes a host atom's site, and leaves that atom between the others, can count as this defect too, but the search often misses such forms. The values aren't compared with those of the two as separate defects, which may cost less.", "At a charge of −1 it has in effect taken one Si's site in the first supercell, so the atom without a site is the host's.", "Only the nearest neighbours are listed, so longer bonds may be left out.", "Every value leaves out spin–orbit coupling, which in r²SCAN narrows the host's gap by 0.02 eV (2%). It is strong in the 5d shell of Au, so any level or spin that involves that shell is less sure.", "The host was relaxed with its symmetry kept. On a coarser k-mesh that both codes took, VASP's gap with the supercell's PAW files differs from our DFT code's in HSE06 by +0.010 eV (+0.9%), and in DD-RSH-CAM by +0.034 eV (+3.1%).", "DD-RSH-CAM's share of exact exchange comes from the electronic permittivity in r²SCAN, and wasn't made self-consistent. Fitted to the screening in the random-phase approximation on r²SCAN's bands, its inverse range is 1.23 Å⁻¹.", "The search can still miss a lower structure. In 91 settled defects of a random sample, twelve further random starting structures at each charge that they held lowered the least energy at some Fermi level by over 0.1 eV in 11, in r²SCAN's first supercell. The median of those falls was 0.4 eV (17% of the gap), and the largest 1.9 eV. Counting unstable charges too, 27 of 424 states fell by over 0.1 eV. This record's values include no such further random structures.", "At a charge of +1 and 0, the stage with random starts replaced the search's earlier state, for a gain of under 0.5 eV. That earlier state may not have gone on to any larger supercell or hybrid, where it could be the lower. ", "To scale any error here, 0.1 eV is 8.8% of this crystal's gap in HSE06. The tests and other runs of ours that the methods' notes cite mostly used earlier builds of the programs."], "on r²SCAN": ["Aligned by the mean electrostatic potential, HSE06's valence-band top lies 0.26 eV below r²SCAN's, and its conduction-band bottom 0.09 eV above r²SCAN's, whose gap is 0.79 eV with the supercell's settings. Unless it is said below, a deep level stays put while those edges move, so its depth changes by that edge's shift.", "With r²SCAN, VASP also relaxed the states that are stable or nearly so in a larger supercell, of 128 atoms whose images lie 15.4 Å apart, and corrected them likewise. That changed their energies by +0.13 eV at +1, +0.07 eV at 0 and +0.07 eV at −1. In that cell they and the perfect crystal were last relaxed with four k-points in place of one, which by itself changed their energies by up to 0.14 eV, except that a state with a trapped or a widely spread carrier kept one, and takes that change from a state without it. The results include those changes, while the structures and the relaxation that follows a capture are the first cell's. Any other charge takes the change of the nearest one that was repeated. Counting from the valence-band top, the first cell alone gave (+1/−1) at 1.05 eV. A still larger cell might move the formation energy by up to as much again, either way.", "The level (+1/−1) takes more than one electron at once, but there the charge 0 lies 0.09 eV higher, so near that a negative U isn't shown.", "At a charge of +1, it has 6 Si at 2.41 to 2.48 Å. At a charge of −1, it has 5 Si at 2.26 to 2.55 Å, and one Si atom has moved 1.9 Å away from it.", "From its element at 0 K, whatever else that would form, it costs 0.02 eV less.", "The following capture's numbers are only for information, and aren't settled, since a carrier has a wide orbital, which so small a cell confines. At a charge of −1 the defect can capture a hole from the valence-band top, which frees 0.93 eV. The atoms then rearrange, by 29.1 amu^½ Å in mass-weighted distance. An atom moves by 1.5 Å or more, even to the nearest copy of the final structure. Any error in HSE06's gap passes into these energies. So this capture's relaxation may include a step from one well to another, which one pair of parabolas doesn't describe, and no phonon energy, Huang–Rhys factor, barrier or width is given. This capture is at the level (0/−1), 0.93 eV above the valence-band top and 0.21 eV below the conduction-band bottom. That isn't among the levels above, since the state at a charge of 0 misses being stable by 0.09 eV where it comes nearest. In that state, with one unpaired electron and 31% of the atoms' spin on one Au, it has 7 Si at 2.42 to 2.81 Å. The guest has a host atom's site at a charge of −1 but not at 0, so the zero-phonon line and any relaxation energy include that rearrangement, which a capture may not bring about.", "Where Au has a partly filled d or f shell, its levels are less sure, since r²SCAN misplaces such a shell.", "With the Fermi level at the valence-band top, the formation energy is 3.15 eV at a charge of +3. By these runs that charge is never stable, and in a larger cell the defect may not keep it.", "At a charge of +2, where it isn't stable, the last carriers may be the band's own, which only so small a cell holds near the defect.", "The chemical potentials rest on energies at 0 K in r²SCAN, by our DFT code, of the elements, the host and any competing phases, each relaxed within its symmetry and searched for lower magnetic states in small cells. Those phases were picked from lists of known and predicted crystals by earlier calculations and learned potentials' estimates, so one may have been missed. Unmeasured cells that seem to be only the host with a little of the guest weren't counted.", "The potentials depend on a compound of which our lists have no measured structure. If it isn't really so stable, the defect would usually cost less."], "on HSE06": ["Our DFT code then relaxed the perfect cell and six of the defect's structures in HSE06, on the same lattice. The perfect cell's atoms hardly moved. The valence-band top is the perfect cell's highest level, moved by HSE06's step from its k-point to the true top, and the gap of 1.1 eV is HSE06's by our DFT code.", "At each structure's end our DFT code searched for a lower electronic state, with the net spin free. The atoms were held in that search, so it can miss a state that is lower only once they have moved. For the states that count it found none more than 0.03 eV lower.", "Last, this hybrid relaxed the defect straight from each supplied structure. At −1 that gave the state that counts, whose gain on relaxing is from there.", "With r²SCAN, VASP also relaxed the states that are stable or nearly so in a larger supercell, of 128 atoms whose images lie 15.4 Å apart, and corrected them likewise. That changed their energies by +0.13 eV at +1, +0.07 eV at 0 and +0.07 eV at −1. In that cell they and the perfect crystal were last relaxed with four k-points in place of one, which by itself changed their energies by up to 0.14 eV, except that a state with a trapped or a widely spread carrier kept one, and takes that change from a state without it. HSE06 wasn't run in that cell, and its energies at those charges are given the same changes. Any other charge takes the change of the nearest one that was repeated.", "As the Fermi level rises through the gap, the defect's charge goes from +1 to −1. (+1/−1) lies 1.02 eV above the valence-band top and 0.12 eV below the conduction-band bottom. It takes more than one electron at once, but there the charge 0 lies 0.00 eV higher, so near that a negative U isn't shown.", "Counting from the valence-band top, the study from r²SCAN's energies, in the same gap, has (+1/−1) at 1.02 eV.", "At a charge of +1, it has 6 Si at 2.42 to 2.48 Å. At a charge of −1, it has 5 Si at 2.27 to 2.56 Å, and one Si atom has moved 1.9 Å away from it.", "The defect's own relaxation in HSE06 gained 0.02 eV at +3, 0.01 eV at +2, 0.00 eV at +1, 0.00 eV at 0 and 0.04 eV at −1.", "Where Au has a partly filled d or f shell, its levels are less sure, since its starting structures and spins come mostly from semilocal functionals, and a hybrid too can misplace such a shell."], "on DD-RSH-CAM": ["Our DFT code then relaxed the perfect cell and six of the defect's structures in DD-RSH-CAM, on the same lattice. The perfect cell's atoms hardly moved. The valence-band top is the perfect cell's highest level, moved by DD-RSH-CAM's step from its k-point to the true top, and the gap of 1.1 eV is DD-RSH-CAM's by our DFT code. DD-RSH-CAM's share of exact exchange falls from 100% at short range to 8% at long range, which is the inverse of the crystal's electronic permittivity, and is half way between at 0.4 Å.", "A carrier is widely spread in the hybrid. Such an electron's level is less sure, and for interstitial 3d metals in Si has come out too shallow.", "At each structure's end our DFT code searched for a lower electronic state, with the net spin free. The atoms were held in that search, so it can miss a state that is lower only once they have moved. For the states that count it found none more than 0.03 eV lower.", "Last, this hybrid relaxed the defect straight from each supplied structure. At −1 that gave the state that counts, whose gain on relaxing is from there.", "With r²SCAN, VASP also relaxed the states that are stable or nearly so in a larger supercell, of 128 atoms whose images lie 15.4 Å apart, and corrected them likewise. That changed their energies by +0.13 eV at +1, +0.07 eV at 0 and +0.07 eV at −1. In that cell they and the perfect crystal were last relaxed with four k-points in place of one, which by itself changed their energies by up to 0.14 eV, except that a state with a trapped or a widely spread carrier kept one, and takes that change from a state without it. DD-RSH-CAM wasn't run in that cell, and its energies at those charges are given the same changes. Any other charge takes the change of the nearest one that was repeated.", "As the Fermi level rises through the gap, the defect's charge goes from +1 to 0, then −1. (+1/0) lies 0.95 eV above the valence-band top and 0.14 eV below the conduction-band bottom. (0/−1) lies 1.04 eV above the valence-band top and 0.05 eV below the conduction-band bottom.", "Counting from the valence-band top, the study from r²SCAN's energies, in HSE06's gap of 1.1 eV, has (+1/−1) at 1.02 eV. That puts (+1/−1) 0.12 eV below HSE06's conduction-band bottom.", "At a charge of +1, it has 6 Si at 2.42 to 2.48 Å. At a charge of 0, with one unpaired electron and 30% of the atoms' spin on one Au and four Si, it has 7 Si at 2.43 to 2.84 Å. At a charge of −1, it has 5 Si at 2.27 to 2.57 Å, and one Si atom has moved 1.9 Å away from it.", "The defect's own relaxation in DD-RSH-CAM gained 0.01 eV at +3, 0.00 eV at +2, 0.01 eV at +1, 0.01 eV at 0 and 0.04 eV at −1. At a charge of 0 a carrier has a wide orbital, which in so small a cell gains up to 0.16 eV too much by exchange with itself, so it may be bound that much less.", "Where Au has a partly filled d or f shell, its levels are less sure, since its starting structures and spins come mostly from semilocal functionals, and a hybrid too can misplace such a shell.", "The charge 0 is stable by only 0.05 eV, which is within this method's error, so it may not be stable at all. The level (0/−1) lies so near the conduction-band bottom that the charge −1 may not be stable."]}, "run_times": ["HSE06 single point, with a search for lower states, in our DFT code (54 atoms): 12 s on one H100.", "HSE06 relaxation, with a search for lower states, in our DFT code, 3 runs (54 to 55 atoms): 10 to 19 s each on one H100.", "HSE06 band edges of the host in our DFT code (2 atoms): 4 s on 16 vCPUs (AMD EPYC).", "HSE06 relaxation, with a search for lower states, in our DFT code, 3 runs (55 atoms): 11 to 20 s each on one H200.", "DD-RSH-CAM single point, with a search for lower states, in our DFT code (54 atoms): 18 s on one H100.", "DD-RSH-CAM relaxation, with a search for lower states, in our DFT code, 2 runs (54 to 55 atoms): 13 to 22 s each on one H100.", "DD-RSH-CAM band edges of the host in our DFT code (2 atoms): 4 s on 16 vCPUs (AMD EPYC).", "DD-RSH-CAM relaxation, with a search for lower states, in our DFT code, 4 runs (55 atoms): 18 to 31 s each on one H200.", "HSE06 relaxation, with a search for lower states, in our DFT code (55 atoms): 268 s on 8 vCPUs (Intel Xeon).", "DD-RSH-CAM relaxation, with a search for lower states, in our DFT code (55 atoms): 133 s on 8 vCPUs (AMD EPYC).", "HSE06 single point of a reference in our DFT code (1 atoms): 9 s on 8 vCPUs (AMD EPYC).", "r²SCAN single point, with a search for lower states, in our DFT code, 3 runs (54 to 55 atoms): 38 to 94 s each on 8 vCPUs (AMD EPYC, Intel Xeon).", "r²SCAN single point of a reference in our DFT code (1 atoms): 3 s on 8 vCPUs (AMD EPYC)."]}